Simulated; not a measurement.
{"formula": "NbNiGe", "space_group": "I4/mmm", "property": "plasma frequency and Fermi velocity", "method": {"name": "r²SCAN", "program": "The DFT code and BoltzTraP2 26.3.1", "known_error": "In our tests on 28 metals, its plasma frequencies missed the measured ones by 13% in the median and were mostly too high, most of all in the magnets Fe and FeSn, at 1.7 and 2.6 times the measured."}, "notes": ["BoltzTraP2 interpolated the bands from 728 irreducible k-points. The sums over the Fermi surface are at 300 K, without spin–orbit coupling. The plasma frequency is Drude's, unscreened. All electrons are taken to have one mean free path λ, which isn't calculated. Correlations that make electrons heavier are left out.", "These are the figures of the magnetic order that is given, and can change much with that order.", "The remaining notes are on the crystal's structure and ground state.", "r²SCAN can give a metal moments that are too large, or that the real one lacks, and can choose the wrong order."], "caution": "The crystal's structure or ground state is in some doubt; see the notes after the results.", "values": {"plasma_frequency_eV": 2.55, "rms_fermi_velocity_1e5_m_per_s": 3.37, "resistivity_times_mean_free_path_1e-16_ohm_m2": 27.2, "lowest_plasma_frequency_eV": 2.25, "highest_plasma_frequency_eV": 3.05, "resistivity_times_mean_free_path_along_best_axis_1e-16_ohm_m2": 20.0, "resistivity_times_mean_free_path_along_worst_axis_1e-16_ohm_m2": 33.1}, "structure": {"cell": {"a": 3.633, "c": 12.97}, "sites": [["Nb", "4e", 0, 0, 0.1727], ["Ni", "4c", 0, 0.5, 0], ["Ge", "4e", 0, 0, 0.378]], "relaxed_in": "r²SCAN", "starting_structure": "a calculated one from the Alexandria database"}, "ground_state": {"method": "r²SCAN", "program": "dft", "energy_above_hull_meV_per_atom": 41, "magnetic_order": "antiferromagnetic"}, "notes_on_the_results": {"notes": ["The plasma frequency is 2.25 eV in the ab plane and 3.05 along c, with a root mean square of 2.55. On their own k-mesh, these sums have 0.31 states per eV and atom at the Fermi level.", "The resistivity times λ is 33.1 × 10⁻¹⁶ Ω m² in the ab plane and 20.0 along c, with a harmonic mean of 27.2.", "The remaining notes are on the crystal's structure and ground state.", "The crystal lies 41 meV per atom above another structure of this formula, one from the Materials Project in space group Pnma."]}, "run_times": {"this_property": ["r²SCAN single point with band energies, 8 runs (12 atoms, 512 k-points, spin-polarised): from 13 s (bands at 128 k-points) to 57 s (bands at 320 k-points) on 16 vCPUs, summing to 4.4 min.", "BoltzTraP2, band interpolation and Boltzmann transport, 4 runs (12 atoms, 18 bands): from 4 s (60 irreducible k-points) to 8 s (728 irreducible k-points) on 4 vCPUs (AMD EPYC), summing to 21 s.", "Together these used 72 vCPU-minutes."]}}